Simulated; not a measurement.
{"formula": "Bi2O3", "space_group": "Pccn", "property": "self-trapping of a carrier as a small polaron", "of": {"carrier": "electron"}, "method": {"name": "r²SCAN supercell at one k-point, searched from several distortions in PBEsol, with the carrier's self-interaction avoided by taking its energy from an orbital of the distorted, neutral cell and its forces from a run with a twentieth of it, and corrected for the cell's size", "program": "VASP 6.6.1, with our DFT code for the permittivities, and pydefect 0.10.1 for the correction", "known_error": "In 34 cases in oxides and halides, of which only three were free holes, it agreed with measurement on whether a carrier traps itself."}, "notes": ["A starting distortion around a single atom was calculated for Bi, and for no other element.", "The values leave out spin–orbit coupling."], "caution": "Some of these results are doubtful; see the notes after them.", "values": {"trapping_energy_eV": 0.0}, "structure": {"cell": {"a": 5.118, "b": 12.689, "c": 5.602}, "sites": [["Bi", "8e", 0.0418, 0.1261, 0.1823], ["O", "4c", 0.25, 0.25, 0.4902], ["O", "8e", 0.1256, 0.0575, 0.8343]], "relaxed_in": "r²SCAN", "starting_structure": "a measured one from the Crystallography Open Database"}, "ground_state": {"method": "r²SCAN", "program": "our DFT code", "energy_above_hull_meV_per_atom": 0, "magnetic_order": "none"}, "notes_on_the_results": {"notes": ["The supercell has 80 atoms, and its images lie 11.2 Å apart. In that cell, at one mean-value k-point, away from Γ, VASP relaxed three starting distortions with PBEsol, and then with r²SCAN the lowest that stayed localised and the likeliest that didn't. In r²SCAN, at that k-point, the undistorted cell's lowest empty orbital is 64% on Bi and 36% on O, counting only what lies within spheres about the atoms, which would miss much of it if it is s-like.", "No self-trapped electron was found. Held on a single Bi (one with 5 O neighbours), it costs 0.20 eV more than a free electron at the conduction-band bottom, and is on the verge of spreading out. So the trapping energy is given as 0. A large polaron, wider than the cell, isn't ruled out.", "Another form of this crystal is 3 meV per atom lower, so this one may be unstable to a distortion that this supercell can't hold.", "The remaining notes are on the crystal's structure and ground state.", "Without spin–orbit coupling, a wide gap in r²SCAN of an oxide of Bi is typically within about 10% of the measured edge of absorption."]}, "run_times": {"this_property": ["Our DFT code, r²SCAN single point (20 atoms, 24 k-points): 14 s on 4 vCPUs (AMD EPYC).", "Our DFT code, r²SCAN DFPT Γ-point phonons, permittivity and Born charges with their ground state (20 atoms, 48 k-points, further k-points of its own for the field's response): 1.7 min on 16 vCPUs (AMD EPYC).", "Our DFT code, r²SCAN DFPT Γ-point phonons with their ground state (20 atoms, 168 k-points): 2.4 min on 16 vCPUs (AMD EPYC).", "pydefect, finite-size charge corrections, 2 runs: 2 to 3 s each on 4 vCPUs (Intel Xeon)."]}}